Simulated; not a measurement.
{"series": "Ions by the loss of X from Al(OSiMe3)X, in the gas", "what_changes": "the ligand X", "about": "These values are gathered from the members' own records, and the series may have further members that aren't given here. A pair of members is compared in the methods that have both. The methods disagree on it if two put it in opposite orders, each by more than any stated margin, and it's otherwise too close to tell if one is within that margin. Signs are counted likewise. A percentage is null where the mean size is within the margin. Agreement between methods doesn't show that they're right.", "quantities": [{"quantity": "the threshold at 0 K of dissociative attachment, with the electron on what is lost, in eV", "methods_and_checks": ["A threshold is the least energy that an electron has to bring for the parts at rest, with no barrier or resonance calculated, and a negative one means that the step gives out energy. Single points in PySCF, in a triple-zeta basis with diffuse functions (quadruple zeta for CCSD(T)), on ωB97X-D3(BJ) structures, with a shared spin–orbit shift and, unless the value is vertical, zero-point energy. A member may never have been made. Each ion has the lowest form that any start reached. Other isomers weren't searched for, and may lie lower. Thresholds of attachment aren't checked against measurements."], "members": [{"member": "e⁻ + AlH(OSiMe3) → Al(OSiMe3) + H⁻ (X = H)", "ωB97M-V": 0.52, "PBE0-D3(BJ)": 0.89, "r²SCAN-D4": 1.0, "B2GP-PLYP-D3(BJ)": 0.9, "CCSD(T)": 0.7}, {"member": "e⁻ + AlMe(OSiMe3) → Al(OSiMe3) + CH3⁻ (X = Me)", "ωB97M-V": 1.19, "PBE0-D3(BJ)": 1.54, "r²SCAN-D4": 1.63, "B2GP-PLYP-D3(BJ)": 1.39, "CCSD(T)": 1.28}, {"member": "e⁻ + AlCl(OSiMe3) → Al(OSiMe3) + Cl⁻ (X = Cl)", "ωB97M-V": -0.75, "PBE0-D3(BJ)": -0.43, "r²SCAN-D4": -0.27, "B2GP-PLYP-D3(BJ)": -0.52, "CCSD(T)": -0.58}], "agreement": {"margin": 0.05, "all methods": {"on_each_member's_sign": {"agree": 3, "disagree": 0}, "on_each_pair's_order": {"agree": 3, "disagree": 0}}, "PBE0-D3(BJ) against ωB97M-V": {"on_each_member's_sign": {"agree": 3, "disagree": 0}, "on_each_pair's_order": {"agree": 3, "disagree": 0}, "mean_difference": 0.347, "mean_absolute_difference_as_percent_of_the_mean_size": 42.3, "mean_absolute_difference_in_changes_between_members_as_percent_of_their_mean_size": 2.6}, "r²SCAN-D4 against ωB97M-V": {"on_each_member's_sign": {"agree": 3, "disagree": 0}, "on_each_pair's_order": {"agree": 3, "disagree": 0}, "mean_difference": 0.467, "mean_absolute_difference_as_percent_of_the_mean_size": 56.9, "mean_absolute_difference_in_changes_between_members_as_percent_of_their_mean_size": 2.1}, "B2GP-PLYP-D3(BJ) against ωB97M-V": {"on_each_member's_sign": {"agree": 3, "disagree": 0}, "on_each_pair's_order": {"agree": 3, "disagree": 0}, "mean_difference": 0.27, "mean_absolute_difference_as_percent_of_the_mean_size": 32.9, "mean_absolute_difference_in_changes_between_members_as_percent_of_their_mean_size": 9.3}, "CCSD(T) against ωB97M-V": {"on_each_member's_sign": {"agree": 3, "disagree": 0}, "on_each_pair's_order": {"agree": 3, "disagree": 0}, "mean_difference": 0.147, "mean_absolute_difference_as_percent_of_the_mean_size": 17.9, "mean_absolute_difference_in_changes_between_members_as_percent_of_their_mean_size": 4.6}}}, {"quantity": "the threshold at 0 K of dissociative ionisation, in eV", "methods_and_checks": ["A threshold is the least energy that an electron has to bring for the parts at rest, with no barrier or resonance calculated, and a negative one means that the step gives out energy. Single points in PySCF, in a triple-zeta basis with diffuse functions (quadruple zeta for CCSD(T)), on ωB97X-D3(BJ) structures, with a shared spin–orbit shift and, unless the value is vertical, zero-point energy. A member may never have been made. Each ion has the lowest form that any start reached. Other isomers weren't searched for, and may lie lower. The check that follows covers only the members that are marked as within it. On 16 measured thresholds of dissociative ionisation (of halomethanes, three hydrides and three carbonyls), ωB97M-V is off by a mean of 0.25 eV (2.1%), which passes the limit of 3% that was set beforehand, as do its trends."], "members": [{"member": "e⁻ + AlH(OSiMe3) → Al(OSiMe3)⁺ + H + 2 e⁻ (X = H)", "ωB97M-V": 9.93, "PBE0-D3(BJ)": 9.91, "r²SCAN-D4": 9.96, "B2GP-PLYP-D3(BJ)": 9.86, "CCSD(T)": 10.01}, {"member": "e⁻ + AlMe(OSiMe3) → Al(OSiMe3)⁺ + CH3 + 2 e⁻ (X = Me)", "ωB97M-V": 9.89, "PBE0-D3(BJ)": 9.91, "r²SCAN-D4": 9.79, "B2GP-PLYP-D3(BJ)": 9.79, "CCSD(T)": 9.93}, {"member": "e⁻ + AlCl(OSiMe3) → Al(OSiMe3)⁺ + Cl + 2 e⁻ (X = Cl)", "ωB97M-V": 11.48, "PBE0-D3(BJ)": 11.53, "r²SCAN-D4": 11.59, "B2GP-PLYP-D3(BJ)": 11.44, "CCSD(T)": 11.54}], "agreement": {"margin": 0.05, "all methods": {"on_each_member's_sign": {"agree": 3, "disagree": 0}, "on_each_pair's_order": {"agree": 2, "disagree": 0, "too_close_to_tell": 1}}, "PBE0-D3(BJ) against ωB97M-V": {"on_each_member's_sign": {"agree": 3, "disagree": 0}, "on_each_pair's_order": {"agree": 2, "disagree": 0, "too_close_to_tell": 1}, "mean_difference": 0.0167, "mean_absolute_difference_as_percent_of_the_mean_size": 0.3, "mean_absolute_difference_in_changes_between_members_as_percent_of_their_mean_size": 4.4}, "r²SCAN-D4 against ωB97M-V": {"on_each_member's_sign": {"agree": 3, "disagree": 0}, "on_each_pair's_order": {"agree": 2, "disagree": 0, "too_close_to_tell": 1}, "mean_difference": 0.0133, "mean_absolute_difference_as_percent_of_the_mean_size": 0.8, "mean_absolute_difference_in_changes_between_members_as_percent_of_their_mean_size": 13.2}, "B2GP-PLYP-D3(BJ) against ωB97M-V": {"on_each_member's_sign": {"agree": 3, "disagree": 0}, "on_each_pair's_order": {"agree": 2, "disagree": 0, "too_close_to_tell": 1}, "mean_difference": -0.07, "mean_absolute_difference_as_percent_of_the_mean_size": 0.7, "mean_absolute_difference_in_changes_between_members_as_percent_of_their_mean_size": 3.8}, "CCSD(T) against ωB97M-V": {"on_each_member's_sign": {"agree": 3, "disagree": 0}, "on_each_pair's_order": {"agree": 2, "disagree": 0, "too_close_to_tell": 1}, "mean_difference": 0.06, "mean_absolute_difference_as_percent_of_the_mean_size": 0.6, "mean_absolute_difference_in_changes_between_members_as_percent_of_their_mean_size": 2.5}}}]}